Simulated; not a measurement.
{"formula": "C7H4F2O2", "space_group": "P2_1/c", "property": "band gap", "method": {"name": "HSE06, without phonons or spin–orbit coupling, but for the values that name the coupling", "program": "dft", "known_error": "In our tests on crystals of molecules or rare-gas atoms, HSE06's gap was 2 to 4.6 eV narrower than our G₀W₀'s and 3.8 narrower than one measured band gap, though 0.3 above one edge of absorption."}, "notes": ["HSE06's band edges were sought on its k-mesh, at points where the ground state's bands lie at or near their edges, and where its own levels pointed to a narrower gap. So a place that symmetry doesn't fix is usually taken from those bands, and is only rough.", "Coordinates of k are in the reciprocal axes of the conventional cell."], "structure": {"cell": {"a": 3.567, "b": 6.325, "c": 26.256, "beta": 89.35}, "sites": [["C", "4e", 0.0786, 0.1664, 0.1274], ["C", "4e", 0.1547, 0.1116, 0.1776], ["C", "4e", 0.1545, 0.0254, 0.0884], ["C", "4e", 0.307, 0.5846, 0.6874], ["C", "4e", 0.3092, 0.6741, 0.5982], ["C", "4e", 0.3851, 0.7274, 0.6486], ["C", "4e", 0.3956, 0.6808, 0.0557], ["H", "4e", 0.0431, 0.6812, 0.8809], ["H", "4e", 0.099, 0.2184, 0.2089], ["H", "4e", 0.0968, 0.0671, 0.0493], ["H", "4e", 0.3441, 0.6391, 0.9838], ["O", "4e", 0.272, 0.745, 0.0114], ["O", "4e", 0.4281, 0.0147, 0.4387], ["F", "4e", 0.3887, 0.6415, 0.7353], ["F", "4e", 0.4667, 0.087, 0.3382]], "relaxed_in": "r²SCAN+rVV10", "starting_structure": "a measured one from the Crystallography Open Database"}, "values": {"band_gap_eV": 4.11, "gap_type": "indirect", "valence_top_at": "near k = (0, 0.33, 0)", "conduction_bottom_at": "zone-boundary point k = (0.5, 0.5, 0)", "least_direct_gap_eV": 4.31, "least_direct_gap_at": "zone-boundary point k = (0, 0.5, 0)", "band_gap_with_spin_orbit_eV": 4.11}, "ground_state": {"method": "r²SCAN+rVV10", "program": "dft", "energy_above_hull_meV_per_atom": 263, "band_gap_eV": 3.31, "magnetic_order": "none"}, "notes_on_the_results": {"notes": ["Spin–orbit coupling doesn't change the gap in r²SCAN on this structure, and so is taken not to change HSE06's.", "The remaining notes are on the crystal's structure and ground state.", "Its volume ends 9% smaller than in the measured structure from which it began. The calculation leaves out thermal and zero-point expansion."]}, "run_times": {"this_property": ["HSE06 single point with band energies (60 atoms, 18 k-points, bands at 6 k-points): 58 s on 32 vCPUs (Intel Xeon).", "r²SCAN single point, 2 runs (60 atoms): 5 s (24 k-points) and 8 s (64 k-points) on 16 vCPUs (AMD EPYC).", "r²SCAN single point with band energies, 3 runs (60 atoms, 24 k-points): from 9 s (bands at 31 k-points) to 22 s (bands at 55 k-points) on 16 vCPUs, summing to 45 s.", "r²SCAN+SOC single point with band energies (60 atoms, 24 k-points, with a search for the band edges over many further k-points): 42 s on 16 vCPUs (Intel Xeon).", "Together these used 58 vCPU-minutes.", "Of these, the runs added for a study of the band edges with spin–orbit coupling (methods run: r²SCAN, r²SCAN+SOC) used 27 vCPU-minutes.", "A calculation may also rest on runs that weren't added for it."]}}